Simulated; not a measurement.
{"formula": "RbK2CeCl6", "space_group": "P2_1/c", "property": "Bader charges", "method": {"name": "r²SCAN+U (U = 1 eV on Ce), with Bader's analysis of the density", "program": "our DFT code", "known_error": "In our tests on over 100 crystals, our DFT code's and VASP's mean charges of an element differed by 0.01 e in the median, and by about 0.3 e at most, in perchlorates, where our DFT code's match a calculation with all the electrons."}, "notes": ["A Bader charge is not an oxidation state: in a salt it's usually smaller, and in an alloy it also counts how the atoms share the space.", "Our own script averages the atoms' charges, and gives any maximum of the density on a bond between two like atoms of a non-metal or metalloid to those atoms.", "The remaining notes are on the crystal's structure and ground state.", "In our tests on UO₂, CeO₂ and CeF₃, the gap in r²SCAN+U was about 1 to 3 eV too narrow (against the measured gaps in Chen and Kaltsoyannis, J. Phys. Chem. C 126, 11426, 2022; Lukens et al., Chemical Science, 2023; and Itoh et al., Journal of Luminescence, 2009).", "r²SCAN+U can choose the wrong magnetic order, or give one to a crystal that really has none."], "caution": "The crystal's structure or ground state is in some doubt; see the notes after the results.", "values": {"mean_charges_e": {"Rb": 0.87, "K": 0.88, "Ce": 2.1, "Cl": -0.79}, "mean_basin_volumes_Å3": {"Rb": 28.5, "K": 22.6, "Ce": 20.0, "Cl": 38.2}}, "structure": {"cell": {"a": 7.584, "b": 8.233, "c": 12.934, "beta": 122.66}, "sites": [["Rb", "2a", 0, 0, 0], ["K", "4e", 0.2051, 0.0682, 0.7289], ["Ce", "2d", 0.5, 0, 0.5], ["Cl", "4e", 0.151, 0.1671, 0.4542], ["Cl", "4e", 0.2412, 0.7278, 0.4021], ["Cl", "4e", 0.415, 0.0883, 0.2707]], "relaxed_in": "r²SCAN+U (U = 1 eV on Ce)", "starting_structure": "a calculated one from the Alexandria database"}, "ground_state": {"method": "r²SCAN+U", "program": "our DFT code", "energy_above_hull_meV_per_atom": 34, "magnetic_order": "ferromagnetic", "kind_of_order_is_decided_in_this_method": false}, "notes_on_the_results": {"notes": ["The basins leave out 5% of the cell, where the density is under 0.001 electrons per bohr³.", "The remaining notes are on the crystal's structure and ground state.", "The magnetic order is undecided, since the lowest states are too close to rank with confidence. The spins lie 7.6 Å or more apart and hardly couple, so they would be paramagnetic at all but the lowest temperatures."]}, "run_times": {"this_property": ["Our DFT code, r²SCAN+U single point with Bader charges (20 atoms, 64 k-points, spin-polarised): 65 s on 16 vCPUs (Intel Xeon)."]}}